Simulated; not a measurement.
{"material": "amorphous Ga₆₄Sn₂₈Hf₈ oxide", "family": "amorphous oxide semiconductors", "design": {"base": "Ga", "second": "Hf", "second_percent": 8, "third": "Sn", "third_percent": 28, "fourth": null, "fourth_percent": 0}, "nominal_atomic_percent": {"Ga": 23.88, "Hf": 2.99, "O": 62.69, "Sn": 10.45}, "method": "The learned potential PET-MAD-S 1.6 cooled 6 melts of about 100 atoms (starting temperature 3200 to 3800 K) at 70 to 83 K/ps, with its pressure corrected to DFT's, to 45% of their starting temperature, and then to 300 K in a few ps. r²SCAN+rVV10 then relaxed each glass's atoms and volume at 0 K. Springs kept the hot anions from pairing. So fast a quench leaves more disorder than a real glass has, and the composition may really crystallise or unmix. VASP then calculated the cells in r²SCAN+rVV10 at one k-point, without spin. A cell counts as relaxed if no force is over 0.15 eV/Å. A learned potential proposes how the ions follow a strain or a field, and directions in which it slides are pinned. That can leave one cell's modulus a fifth too high. The moduli are Voigt's averages, an upper bound. Neighbours are counted within 1.32 times the cation's usual distance to its three nearest anions, and their means are over the cations. The mean bond length averages each kind of bond's median. The formation energy is from the elements' crystals and molecules, whose runs had their own cutoff and k-meshes, with no correction. The electrons' responses are plain r²SCAN's. The spectrum is of independent electrons on a finer mesh, with the empty bands raised by HSE06's shift. Tauc's line is fitted where α is 30,000 to 200,000 per cm, and no gap is given where it ends well below the cells' lowest transitions. The index is at 633 nm, from ε∞ in a finite field, with that spectrum's dispersion.", "check_against_measurements": {"summary": "Against measurements on dense films and bulk glasses of oxides and oxynitrides, this method's mean error, and its root-mean-square error in a change, were: density 1% low and 5% (45 cases); Young's modulus 18% low and 21% (29 cases); index 1% high and 3% (34 cases); dielectric constant κ 3% low and 37% (76 cases); Tauc gap 13% low and 23% (31 cases, and 1 with no value). Over amorphous materials of all sorts, they were 1% high and 2% for 50 bond lengths, and 1% high and 13% for 53 coordination numbers. No formation energy or thermal conductivity was compared.", "properties": {"density": {"bar": "met", "least_change_taken_as_resolved": "12%"}, "Young's modulus": {"bar": "missed, with an error in a change of 21% (23% among films), against a bar of 11% and 64% for predicting no change", "least_change_taken_as_resolved": "26%"}, "refractive index": {"bar": "missed, with an error in a change of 4.1% among films, against a bar of 3.5% and 19% for predicting no change", "least_change_taken_as_resolved": "7%"}, "dielectric constant κ": {"bar": "missed, with an error in a change of 37% (45% among films), against a bar of 15% and 90% for predicting no change", "least_change_taken_as_resolved": "57%"}, "mean bond length": {"bar": "missed, with an error in a change of 2.7% among films, against a bar of 2% and 22% for predicting no change", "least_change_taken_as_resolved": "4%"}, "mean coordination number": {"bar": "missed, with an error in a change of 13% (15% among films), against a bar of 10% and 69% for predicting no change", "least_change_taken_as_resolved": "17%"}}}, "density_g_per_cm3": {"mean": 6.137, "standard_error": 0.052, "cells": 6}, "youngs_modulus_gpa": {"mean": 125.112, "standard_error": 6.064, "cells": 6}, "refractive_index": {"mean": 1.979, "standard_error": 0.004, "cells": 4}, "static_dielectric_constant": {"mean": 13.818, "standard_error": 0.447, "cells": 4}, "tauc_gap_ev": {"mean": 3.064, "standard_error": 0.064, "cells": 4}, "mean_coordination": {"mean": 5.178, "standard_error": 0.059, "cells": 6}, "mean_bond_length_angstrom": {"mean": 1.978, "standard_error": 0.004, "cells": 6}, "formation_energy_ev_per_atom": {"mean": -2.068, "standard_error": 0.007, "cells": 6}, "reuss_lower_bound_on_youngs_modulus_gpa": 108.233, "neighbours": {"Ga": {"O": {"number": 4.722, "median_distance_angstrom": 1.906}}, "Hf": {"O": {"number": 6.278, "median_distance_angstrom": 2.125}}, "O": {"Ga": {"number": 1.799, "median_distance_angstrom": 1.906}, "Hf": {"number": 0.299, "median_distance_angstrom": 2.125}, "Sn": {"number": 0.984, "median_distance_angstrom": 2.063}}, "Sn": {"O": {"number": 5.905, "median_distance_angstrom": 2.063}}}, "spectrum": {"note": "Near and below the gap it includes the defect states that so fast a quench leaves.", "photon_energy_ev": [2.1, 2.6, 3.1, 3.6, 4.1, 4.6, 5.1, 5.6, 6.1], "epsilon_2": [0.0, 0.0, 0.016, 0.121, 0.332, 0.678, 0.941, 1.186, 1.433]}, "notes_on_the_results": {"remarks": ["HSE06's highest filled and lowest empty levels at Γ, which may be a defect's, lie 3.08, 2.79, 2.88, 3.27 eV apart in the cells. It puts the six levels on each side of the gap 1.17 eV further apart, on average, than r²SCAN does.", "Tauc's line is fitted to the cells' mean r²SCAN spectrum of independent electrons, raised by that much, where α is 30,000 to 200,000 cm⁻¹. α first reaches 10,000 cm⁻¹ at 3.60 eV and 100,000 cm⁻¹ at 5.00 eV.", "The cells' own indices are 1.971, 1.978, 1.979, 1.989, and those cells' mean density is 6.208 g/cm³."]}, "run_times": ["melt and quench on the learned potential PET-MAD-S 1.6 (with VASP's single points, to correct its pressure), 5 runs (99 to 102 atoms): 2,095 to 5,019 s each on 16 vCPUs (AMD EPYC, Intel Xeon).", "r²SCAN+rVV10 relaxation in VASP, 6 runs (99 to 102 atoms): 752 to 3,078 s each on 16 vCPUs (AMD EPYC, Intel Xeon).", "r²SCAN response to a field in VASP, 4 runs (99 to 102 atoms): 1,623 to 2,803 s each on 16 vCPUs (AMD EPYC, Intel Xeon).", "r²SCAN+rVV10 force constants in VASP, 4 runs (99 to 102 atoms): 1,640 to 2,325 s each on 16 vCPUs (AMD EPYC, Intel Xeon).", "r²SCAN+rVV10 elastic constants in VASP, 6 runs (99 to 102 atoms): 2,255 to 3,085 s each on 16 vCPUs (AMD EPYC, Intel Xeon).", "HSE06 levels in VASP, 4 runs (99 to 102 atoms): 358 to 703 s each on 16 vCPUs (AMD EPYC, Intel Xeon).", "r²SCAN optical spectrum in VASP, 4 runs (99 to 102 atoms): 1,313 to 2,394 s each on 16 vCPUs (AMD EPYC, Intel Xeon).", "melt and quench on the learned potential PET-MAD-S 1.6 (102 atoms): 4,648 s on 4 vCPUs (Intel Xeon)."]}